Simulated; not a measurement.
{"material": "amorphous Sb₂₆Se₇₄", "nominal_atomic_percent": {"Sb": 26.0, "Se": 74.0}, "how_its_cells_were_made": "A learned potential (a NEP) made 4 melts of about 100 atoms. Molecular dynamics on the forces of r²SCAN+rVV10, by our DFT code at Γ and a low cutoff, cooled them from 1200 to 300 K at 14 K/ps, under 0.3 GPa. The same functional and build, without spin, then relaxed each glass's atoms and volume at 0 K. The load was chosen to bring six trial glasses near their measured densities when a learned potential cooled them. So fast a quench leaves more disorder than a real glass has, and keeps some of its melt's bonds. The composition may really crystallise or unmix.", "cell": "Number 3 of 4. One cell's values scatter about the glass's.", "atoms_in_the_cell": {"Sb": 26, "Se": 74}, "structure": {"method": "A quench on DFT's forces, last relaxed in r²SCAN+rVV10 by our DFT code.", "cubic_cell_side_angstrom": 14.474, "positions_angstrom": {"Sb": [[10.8, 5.88, 1.69], [13.03, 5.78, 12.96], [1.28, 12.05, 11.56], [11.58, 11.59, 10.35], [6.18, 7.34, 9.31], [2.86, 5.38, 3.0], [12.81, 2.3, 3.78], [7.1, 11.85, 8.38], [0.94, 11.64, 5.81], [12.27, 4.89, 5.1], [3.96, 0.09, 5.27], [6.49, 4.64, 4.09], [13.38, 9.86, 1.9], [2.12, 4.13, 13.16], [2.04, 3.5, 7.95], [6.22, 3.44, 8.51], [5.5, 1.02, 1.79], [3.86, 7.5, 13.48], [12.59, 0.64, 11.37], [9.33, 10.93, 3.07], [13.24, 8.13, 10.23], [0.77, 1.0, 1.65], [9.57, 7.39, 5.58], [5.4, 10.95, 11.97], [8.72, 13.11, 14.07], [8.59, 1.55, 11.81]], "Se": [[10.13, 13.41, 9.15], [7.56, 4.3, 6.45], [3.79, 14.43, 12.06], [10.1, 4.17, 10.04], [11.54, 11.68, 1.92], [2.54, 1.92, 14.45], [4.39, 12.87, 10.35], [11.56, 7.5, 14.29], [8.33, 5.41, 1.06], [7.52, 9.03, 5.71], [6.46, 7.84, 13.25], [0.08, 13.04, 3.73], [6.05, 13.12, 0.09], [9.49, 1.11, 14.22], [1.63, 1.82, 9.93], [0.11, 5.99, 5.46], [3.43, 8.68, 1.28], [14.21, 9.84, 8.46], [10.49, 8.08, 3.21], [7.71, 1.28, 8.78], [8.53, 8.44, 9.03], [9.28, 10.69, 11.71], [13.5, 13.78, 13.42], [11.65, 12.31, 12.92], [9.51, 8.42, 11.19], [6.45, 2.51, 12.96], [10.64, 13.75, 5.44], [4.59, 7.34, 2.82], [2.35, 13.47, 7.18], [8.29, 3.49, 2.47], [0.73, 6.94, 3.4], [11.41, 3.78, 13.52], [0.39, 5.34, 0.25], [14.2, 2.68, 11.04], [0.95, 2.72, 3.71], [7.84, 13.59, 11.58], [11.24, 8.89, 6.95], [6.91, 14.19, 7.15], [3.67, 7.4, 6.47], [3.69, 5.21, 5.57], [9.08, 13.65, 2.55], [4.88, 11.59, 5.14], [12.96, 3.07, 6.85], [0.82, 8.23, 11.79], [4.63, 9.23, 10.1], [11.1, 5.92, 8.79], [11.81, 13.67, 7.4], [8.39, 11.19, 6.16], [11.95, 10.54, 5.47], [4.21, 2.03, 7.72], [3.55, 13.96, 2.66], [4.76, 2.73, 3.83], [6.49, 6.15, 11.61], [4.16, 5.09, 0.01], [14.11, 10.15, 12.56], [4.69, 2.07, 11.49], [9.67, 4.85, 12.26], [13.75, 13.39, 9.83], [0.72, 11.74, 1.88], [12.92, 2.1, 1.16], [4.87, 10.8, 7.45], [1.5, 0.96, 5.73], [9.77, 1.62, 5.46], [7.75, 10.03, 1.15], [10.73, 2.4, 7.37], [1.74, 10.66, 9.36], [3.0, 5.39, 9.56], [2.92, 10.48, 4.55], [5.97, 11.42, 1.77], [3.18, 10.73, 13.2], [13.46, 5.86, 8.92], [13.8, 9.41, 4.48], [2.13, 7.13, 8.21], [7.26, 0.23, 3.61]]}}, "density": {"method": "The volume that r²SCAN+rVV10 gave in our DFT code, after its own quench.", "known_error": "It wasn't checked against measurements of glasses with Sb or Te.", "g_per_cm3": 4.93}, "thermal_conductivity": {"method": "Calculated by the harmonic theory of Allen and Feldman, in r²SCAN+rVV10 without spin, by our plane-wave PAW DFT code. That relaxed the cell's atoms again at its volume, to 0.003 eV/Å, and found its force constants by perturbation theory, at 300 eV and Γ. They were interpolated to 4×4×4 wavevectors, with the long-ranged forces of the Born charges. A mode's diffusivity sums its couplings to the others by the heat flux, and we gave that sum's delta function a Gaussian's standard deviation of 0.32 meV, which is four spacings of the lower half of the modes. The modes have Bose–Einstein statistics, and the structure is frozen at every temperature. Anharmonicity, the long free paths of sound waves, any electrons' heat and a film's interfaces are left out.", "known_error": "It usually reads low, and it failed its check on changes. For about 35 chalcogenide glasses and films at room temperature, it gave a median of about 0.75 of the measured value, and 0.6 to 1.15 for eight in ten. Most bulk selenides read about 0.7, as did Ge₂Sb₂Te₅, the best-measured film, while one laboratory's films and two Te-rich glasses mostly read high. It followed the changes among bulk Ge–Ga–Se glasses, but among like tellurides it did worse than assuming none. Other temperatures are unchecked, and many such glasses soften or crystallise below 600 K. Those checks were on cells that learned potentials had cooled, and none has tested cells that DFT cooled.", "at_300_k_w_per_m_k": 0.144, "along_x_y_and_z_at_300_k_w_per_m_k": [0.141, 0.151, 0.138], "by_temperature_w_per_m_k": {"100 K": 0.132, "150 K": 0.139, "200 K": 0.142, "250 K": 0.143, "300 K": 0.144, "400 K": 0.144, "500 K": 0.145, "600 K": 0.145}}, "dielectric_response": {"method": "Perturbation theory in r²SCAN+rVV10 by our DFT code, on one shifted k-point, with the ions' part from the harmonic modes at Γ. One soft mode can dominate that part in a cell.", "known_error": "These weren't checked against measurements, and defect levels in a quenched cell's gap can inflate them. In 99 chalcogenide cells the electronic constant was a median 6% above that of a method in VASP, and the static one 9%.", "electronic_dielectric_constant": 9.88, "static_dielectric_constant": 17.5, "mean_born_charges_e": {"Sb": 2.78, "Se": -0.98}}, "run_times": ["r²SCAN+rVV10 relaxation, perturbation theory with a field and Allen–Feldman sums in our DFT code (100 atoms): 1,935 s on 16 vCPUs (Intel Xeon)."]}